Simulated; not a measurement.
{"formula": "Sr(SH)I", "space_group": "P6_3mc", "property": "spin–orbit splittings at the band edges", "method": {"name": "r²SCAN with spin–orbit coupling", "program": "dft", "known_error": "In our tests on 11 semiconductors with no atom heavier than tellurium, r²SCAN's split-off energies were typically 5% under the measured ones (in Carrier and Wei, arXiv:cond-mat/0403409), while its gaps are usually too narrow, and its spin splittings have had only one test against measurement (Sakano et al., arXiv:1205.3005)."}, "notes": ["The bands, and so the gap, were made self-consistent with spin–orbit coupling, with no atom moved.", "The remaining notes are on the crystal's structure and ground state.", "The gap in r²SCAN+rVV10 is typically 20 to 30% too narrow, by our tests.", "With spin–orbit coupling a gap in r²SCAN+rVV10 is usually too narrow, so it needn't be nearer the real one than the gap without."], "structure": {"cell": {"a": 4.896, "c": 11.292}, "sites": [["Sr", "2b", "1/3", "2/3", 0], ["H", "2a", 0, 0, 0.1916], ["S", "2a", 0, 0, 0.0728], ["I", "2b", "1/3", "2/3", 0.3225]], "relaxed_in": "r²SCAN+rVV10", "starting_structure": "a calculated one, made by putting other elements into a structure from the Materials Project or the Crystallography Open Database and relaxing it with the learned potential PET-OMat"}, "values": {"r²SCAN_gap_without_the_coupling_eV": 4.29, "r²SCAN_gap_with_the_coupling_eV": 4.08, "valence_top_at": "Γ", "conduction_bottom_at": "M", "valence_spin_splitting_meV": 0, "valence_spin_splitting_coefficient_α_eV_Å": "under 0.05", "conduction_spin_splitting_meV": 0, "conduction_spin_splitting_coefficient_α_eV_Å": "under 0.05"}, "ground_state": {"method": "r²SCAN+rVV10", "program": "dft", "energy_above_hull_meV_per_atom": 0, "magnetic_order": "none"}, "notes_on_the_results": {"notes": ["Without the coupling, neither edge is a threefold level that lies clear of the other bands, so no split-off energy is given.", "Spins at the valence edge: the band's two branches lie within 1 meV of each other. Near Γ they have no splitting that is linear in k, or one with a coefficient under 0.05 eV Å.", "Spins at the conduction edge: the band's two branches lie within 1 meV of each other. Near M they have no splitting that is linear in k, or one with a coefficient under 0.05 eV Å. The fit gives about 0.039, which is too small to be resolved here."]}, "run_times": {"this_property": ["r²SCAN single point, 2 runs (8 atoms): 10 s (256 k-points) and 11 s (50 k-points) on 4 vCPUs (Intel Xeon).", "r²SCAN single point with band energies, 3 runs (8 atoms, 50 k-points): from 7 s (bands at 17 k-points) to 13 s (bands at 10 k-points) on 4 vCPUs (Intel Xeon), summing to 30 s.", "r²SCAN+SOC single point with band energies (8 atoms, 50 k-points, with a search for the band edges over many further k-points): 43 s on 16 vCPUs (Intel Xeon).", "Together these used 15 vCPU-minutes."]}}